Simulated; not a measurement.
{"formula": "Co5AlO8", "space_group": "R-3m", "property": "relaxed structure and formation energy", "method": {"name": "r²SCAN+U (U = 2.3 eV on Co)", "program": "dft", "known_error": "On oxides and halides with a U in our tests, it missed measured formation enthalpies by 0.03 eV per atom and volumes by 1% on average. Its competing phases and elements may have used any of our builds. Put on one zero, their energies agreed within 0.13 meV per atom in nine of ten, but about one magnetic run in fifty ended in another state."}, "notes": ["A learned potential took the relaxation's first steps, and DFT finished it. No distortion of lower symmetry was looked for, except any that an order of spins or orbitals brings, so the crystal may be unstable against one.", "The hull is built from a list of measured and predicted phases of these elements, in the same method. Most of those were relaxed by a learned potential and then loosely by DFT, which in a few left the potential's cell as it was.", "The energies of the metals with a U, and of O₂, F₂ and Cl₂, each have a shift that is fitted to measured formation enthalpies.", "A label such as Co1 counts that element's sites, in the structure's order.", "The formation energy is relative to Co's fitted energy, fcc Al and O₂'s fitted energy.", "Our list of phases has no other structure of this formula, so none was compared.", "Its gap is called direct or indirect in the zone of the magnetic cell, which is twice as large as the crystal's primitive cell and folds its bands.", "In our tests on oxides, the gap in r²SCAN with a U missed measured ones by 0.5 eV on average, and was about as often too wide as too narrow.", "r²SCAN+U can choose the wrong magnetic order, or give one to a crystal that really has none."], "caution": "Some of these results are doubtful; see the notes after them.", "values": {"formation_energy_eV_per_atom": -1.693, "energy_above_hull_meV_per_atom": 0, "band_gap_eV": 2.39, "gap_is_direct": false, "least_direct_gap_eV": 2.44, "density_g_per_cm3": 5.64, "volume_Å3_per_atom": 9.46, "magnetic_order": "antiferromagnetic", "kind_of_order_is_decided_in_this_method": true, "net_moment_μB_per_formula_unit": 0.0, "dimensions_of_bonding": 3, "is_polar": false, "nearest_neighbours_Å": {"Al–O": 1.9, "Co–O": 1.92}, "neighbours": {"Co1": "4 O at 1.95 Å [CoO₄ tetrahedron]", "Co2": "6 O at 1.92 Å [CoO₆ octahedron, angles 82 to 98°]", "Al": "6 O at 1.90 Å [AlO₆ octahedron, angles 84 to 96°]", "O1": "4 Co (3 at 1.92 and 1 at 1.95 Å)", "O2": "1 Al at 1.90 Å and 3 Co (2 at 1.92 and 1 at 1.95 Å)"}, "shortest_distances_of_other_pairs_Å": {"Co–Al": 2.85, "Co–Co": 2.87}, "lowest_mixture_of_other_formulas": [{"formula": "Co3O4", "space_group": "Fd-3m", "share_of_atoms": 0.5, "formation_energy_eV_per_atom": -1.309, "structure_is_from": "the Materials Project"}, {"formula": "Co2AlO4", "space_group": "Imma", "share_of_atoms": 0.5, "formation_energy_eV_per_atom": -2.074, "structure_is_from": "the Materials Project"}], "energy_above_that_mixture_meV_per_atom": -1}, "structure": {"cell": {"a": 5.738, "c": 13.932}, "sites": [["Co", "6c", 0, 0, 0.3763], ["Co", "9d", 0.5, 0, 0.5], ["Al", "3a", 0, 0, 0], ["O", "6c", 0, 0, 0.2363], ["O", "18h", 0.1473, 0.8527, 0.0868]], "relaxed_in": "r²SCAN+U (U = 2.3 eV on Co)", "before_relaxation": {"source": "a guess, made by putting other elements into another crystal's structure, and relaxing or resizing it with learned potentials", "space_group": "R-3m", "cell": {"a": 5.707, "c": 13.906}, "sites": [["Co", "6c", 0, 0, 0.3751], ["Co", "9d", 0.5, 0, 0.5], ["Al", "3a", 0, 0, 0], ["O", "6c", 0, 0, 0.2361], ["O", "18h", 0.1487, 0.8513, 0.0865]]}}, "notes_on_the_results": {"notes": ["Through its 4 O, Co1 shares corners with 9 Co (Co–O–Co 120°) and 3 Al. Through its 6 O, Co2 shares edges with 4 Co and 2 Al, and corners with 6 Co (Co–O–Co 120°). Through its 6 O, Al shares edges with 6 Co, and corners with 6 Co.", "The relaxed crystal is itself among the listed phases, one built by analogy with a form of Co₅SbO₈.", "Occupations of the d shells' natural orbitals, out of 1 for each spin, with U = 2.3 eV on Co: Co1, majority 0.99 × 5 and minority 0.99 × 2, 0.11, 0.10 × 2; Co2, majority 1.00, 0.99 × 2, 0.34, 0.31 and minority 1.00, 0.99 × 2, 0.33, 0.32.", "The electrons with a U may settle in several states, and this is the lowest that a search found in this cell."]}, "run_times": {"relaxation_and_ground_state": ["The learned potential PET-OMat, first guess at the structure, which DFT may not use (14 atoms): 12 s on 4 vCPUs (AMD EPYC).", "r²SCAN+U single point, 21 runs (spin-polarised): from 12 s (14 atoms, 4×4×4 k-mesh) to 2.4 min (14 atoms, 6×6×6 k-mesh, light settings) on 4 vCPUs (AMD EPYC), summing to 13 min.", "r²SCAN+U single point, 4 runs (spin-polarised): from 12 s (14 atoms, 400 k-points) to 34 s (28 atoms, 108 k-points, light settings) on 16 vCPUs (AMD EPYC), summing to 87 s.", "r²SCAN+U search for the lowest filling of the orbitals, 3 runs (spin-polarised, light settings): from 19 s (28 atoms, 16 k-points) to 5.3 min (14 atoms, 16 k-points) on 4 vCPUs (AMD EPYC), summing to 10 min.", "r²SCAN+U single point, 3 runs (14 atoms, 4×4×4 k-mesh): from 9 s (light settings) to 3.4 min (spin-polarised) on 4 vCPUs (AMD EPYC), summing to 3.8 min.", "r²SCAN+U single point (14 atoms, 6×6×6 k-mesh, spin-polarised, light settings): 7.5 min on 16 vCPUs (AMD EPYC).", "r²SCAN+U relaxation (14 atoms, 4×4×4 k-mesh, spin-polarised, 6 steps): 24 s on 4 vCPUs (AMD EPYC).", "r²SCAN+U relaxation (28 atoms, 32 k-points, spin-polarised, 5 steps): 13 s on 16 vCPUs (AMD EPYC).", "r²SCAN+U single point with band energies, 3 runs (28 atoms, 200 k-points, spin-polarised): from 17 s (bands at 11 k-points) to 25 s (bands at 40 k-points) on 16 vCPUs (AMD EPYC), summing to 60 s.", "Together these used 4.5 vCPU-hours."]}}